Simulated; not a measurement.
{"formula": "Zr3NiAu2Zn3", "space_group": "P-62m", "property": "electric field gradients and quadrupole couplings", "method": {"name": "r²SCAN", "program": "our DFT code", "known_error": "These runs use's own PAW data, which differ from the ground state's."}, "notes": ["The gradients are for atoms at rest. Vzz is the tensor's principal value of largest size. A coupling is the size of eQVzz/h, for the isotope's tabulated quadrupole moment Q (Stone, IAEA, INDC(NDS)-0833, 2021).", "Spin–orbit coupling is left out, which can move the gradients at and beside Au. In our tests it moved some heavy elements' by next to nothing, and Bi's in Bi₂Se₃ by over half."], "caution": "Some of these results are doubtful; see the notes after them.", "structure": {"cell": {"a": 7.064, "c": 3.611}, "sites": [["Zr", "3f", 0.3852, 0, 0], ["Ni", "1a", 0, 0, 0], ["Au", "2d", "1/3", "2/3", 0.5], ["Zn", "3g", 0.754, 0, 0.5]], "relaxed_in": "r²SCAN", "starting_structure": "a calculated one from the Open Quantum Materials Database"}, "values": {"sites": {"Zr": {"Vzz_1e21_V_per_m2": 2.91, "asymmetry": 0.66, "isotope": "91Zr", "quadrupole_coupling_size_MHz": 12.4, "highest_NQR_line_MHz": 3.47}, "Ni": {"Vzz_1e21_V_per_m2": 0.7, "asymmetry": 0.0, "isotope": "61Ni", "quadrupole_coupling_size_MHz": 2.74, "highest_NQR_line_MHz": 1.37}, "Au": {"Vzz_1e21_V_per_m2": 24.2, "asymmetry": 0.0, "Vzz_axis": "along c", "isotope": "197Au", "quadrupole_coupling_size_MHz": 320, "highest_NQR_line_MHz": 160}, "Zn": {"Vzz_1e21_V_per_m2": 1.19, "asymmetry": 0.53, "isotope": "67Zn", "quadrupole_coupling_size_MHz": 3.52, "highest_NQR_line_MHz": 1.01}}}, "ground_state": {"method": "r²SCAN", "program": "our DFT code", "energy_above_hull_meV_per_atom": 32, "magnetic_order": "none"}, "notes_on_the_results": {"notes": ["By Löwdin's projections in our DFT code, Au's d orbitals hold 9.50 electrons, and dxy + dx²−y² − (dxz + dyz)/2 − dz² is +0.02, with z along the axis of Vzz. These counts move charge from anions to cations, so they compare only between sites with like neighbours, and to about 0.03 electron. A positive imbalance makes Vzz more positive, but uneven p orbitals, which aren't counted, often outweigh it.", "The gradient at Au is less sure than the known error says. Those of linear gold(I) were 11 to 38% too small, and those of square-planar gold(III) up to 1.9 mm/s off, most of all where the measured one is near zero.", "The gradient at Ni is less sure than the known error says. In our repeats of gradients over 0.3 × 10²¹ V/m² that passed our other checks, our DFT code's and VASP's sizes differed by over a quarter at 17 of 48 sites of Ni, against 4% of the sites of most other elements.", "At Zr, Ni and Zn, a coarser mesh of k-points may change the gradient by up to a quarter, or by 0.04 × 10²¹ V/m² where it is small.", "The remaining notes are on the crystal's structure and ground state.", "Started from a learned potential's guess instead, DFT relaxes the crystal into another form, with space group P-62m and 17.32 Å³ per atom, which is 10 meV per atom lower, and which the energy above the hull doesn't count."]}, "run_times": {"this_property": ["Our DFT code, r²SCAN single point with electric field gradients (9 atoms, 3,312 k-points): 2.5 min on 4 vCPUs (Intel Xeon).", "Our DFT code, r²SCAN single point with electric field gradients on a coarser k-mesh as a check (9 atoms, 1,458 k-points): 1.9 min on 4 vCPUs (Intel Xeon).", "Our DFT code, r²SCAN single point (9 atoms, 686 k-points): 35 s on 4 vCPUs (AMD EPYC).", "Together these used 20 vCPU-minutes."]}}